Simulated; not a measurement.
{"formula": "NiPdO3", "space_group": "R-3", "property": "band gap and magnetic moments under pressure", "method": {"name": "r²SCAN+U (U = 2.4 eV on Ni), from cells of slightly less and more volume with the shape and atoms relaxed, at 0 K", "program": "dft", "known_error": "In our tests of r²SCAN on nine mostly stiff crystals without moments, the gap's dE/d ln V was on average 1.0 eV from the measured one and its dE/dP 7 meV per GPa, though a soft crystal's error per GPa can be many times that, and those tests say nothing of a magnet's slopes."}, "notes": ["The remaining notes are on the crystal's structure and ground state.", "In our tests on oxides of divalent Mn or Ni, the gap in r²SCAN with a U was mostly too narrow, by up to 1.8 eV.", "r²SCAN+U can choose the wrong magnetic order, or give one to a crystal that really has none."], "caution": "Some of these results are doubtful; see the notes after them.", "structure": {"cell": {"a": 5.096, "c": 13.755}, "sites": [["Ni", "6c", 0, 0, 0.1434], ["Pd", "6c", 0, 0, 0.3429], ["O", "18f", 0.0071, 0.3076, 0.2507]], "relaxed_in": "r²SCAN+U (U = 2.4 eV on Ni)", "starting_structure": "a guess, made by putting other elements into another crystal's structure, and relaxing or resizing it with learned potentials"}, "values": {"gap_slope_with_pressure_meV_per_GPa": 5.5, "gap_slope_with_log_volume_eV": -1.09, "least_direct_gap_slope_with_log_volume_eV": -0.84, "log_moment_slope_with_log_volume": 0.07, "hydrostatic_bulk_modulus_GPa": 199}, "ground_state": {"method": "r²SCAN+U", "program": "dft", "energy_above_hull_meV_per_atom": 0, "band_gap_eV": 1.71, "magnetic_order": "antiferromagnetic"}, "notes_on_the_results": {"notes": ["With 2% less and more volume (steps of 0.02 in ln V), and the shape and atoms relaxed, in the same magnetic order, the pressure changes by +4.17 and −3.79 GPa, which is a bulk modulus of 199 GPa. Each 1% of volume changes a by 0.28% and c by 0.44%.", "The r²SCAN+U gap changes by +20 meV when squeezed and by −23 meV when stretched, so dE/d ln V is −1.09 eV and dE/dP is 5.5 meV per GPa.", "The least direct gap changes by +16 meV when squeezed and by −18 meV when stretched, so its dE/d ln V is −0.84 eV and its dE/dP is 4.2 meV per GPa.", "The integral of the spin density's size, which is 0.39 μB per atom, changes by −0.15% when squeezed and by +0.13% when stretched, so d ln m/d ln V is 0.07.", "A slope of under 1 eV in the volume is within the method's error, so even its sign is unsure."]}, "run_times": {"this_property": ["r²SCAN+U relaxation in a fixed cell, 5 runs (10 atoms, 432 k-points, spin-polarised): from 15 s (2 steps) to 25 s (3 steps) on 16 vCPUs (AMD EPYC), summing to 1.7 min.", "r²SCAN+U single point with band energies, 3 runs (10 atoms, 432 k-points, bands at 45 k-points, spin-polarised): 12 to 15 s each on 16 vCPUs (AMD EPYC), summing to 42 s.", "Together these used 38 vCPU-minutes."]}}